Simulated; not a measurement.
{"formula": "LiMgMoF6", "space_group": "P-31c", "property": "refractive index and optical absorption", "method": {"name": "r²SCAN+U by independent particles, moved to HSE06's gap, without excitons, local fields, phonons or spin–orbit coupling", "program": "dft", "known_error": "We have no test on magnets, and in our tests on 54 other crystals with direct gaps over 1.2 eV, it missed the refractive index measured below the gap by 3% on average."}, "notes": ["In a magnet one shift for all transitions is crude, and those within an ion's own shell, which colour many such crystals, are missing.", "The onsets share the error of HSE06's gap. In our one test on a magnet of a 4d or 5d metal HSE06's gap was about 2 eV wider than the measured one, and in 44 magnetic insulators of 3d metals it missed by 0.7 eV on average.", "The remaining notes are on the crystal's structure and ground state.", "The gap in r²SCAN+U may be too narrow, but a U on Mo or W can also open a gap in a crystal that is really a metal.", "r²SCAN+U can choose the wrong magnetic order, or give one to a crystal that really has none."], "caution": "Some of these results are doubtful; see the notes after them.", "structure": {"cell": {"a": 5.101, "c": 8.901}, "sites": [["Li", "2c", "1/3", "2/3", 0.25], ["Mg", "2b", 0, 0, 0], ["Mo", "2d", "2/3", "1/3", 0.25], ["F", "12i", 0.0086, 0.3298, 0.127]], "relaxed_in": "r²SCAN+U (U = 2.7 eV on Mo)", "starting_structure": "a calculated one from the Alexandria database"}, "values": {"refractive_index_at_long_wavelengths": 1.56, "electronic_permittivity": 2.43, "refractive_index_at_589_nm": 1.57, "refractive_index_at_589_nm_by_polarisation": {"across c": 1.58, "along c": 1.55}, "birefringence_at_long_wavelengths": 0.027, "birefringence_at_589_nm": 0.028, "abbe_number": 61, "onset_of_direct_absorption_at_1_per_μm_eV": 4.72, "onset_above_band_gap_eV": 0.09, "onset_of_direct_absorption_at_10_per_μm_eV": 7.56, "direct_absorption_at_589_nm_per_μm": 0, "efficiency_of_an_ideal_solar_cell_0.5_μm_thick_by_direct_absorption_percent": 0.0}, "ground_state": {"method": "r²SCAN+U", "program": "dft", "energy_above_hull_meV_per_atom": 20, "magnetic_order": "antiferromagnetic", "kind_of_order_is_decided_in_this_method": false}, "notes_on_the_results": {"notes": ["Every transition is moved down by 0.54 eV, which makes the least direct gap 4.64 eV, as in HSE06. That is also its band gap, to within 0.02 eV.", "The transition across r²SCAN+U's least direct gap is forbidden or nearly so: its Kane energy 2|p|²/m is under 0.01 eV. No transition at that point up to 3.0 eV higher has a mean Kane energy of 1 eV.", "Some polarisation reaches 1 per μm at 4.69 eV, but from 4.79 to 7.43 eV none does, and only at 7.48 eV do they all. By axis, it is first reached at 4.71 eV across c and 7.48 eV along c. In between, the strongest absorption falls back to 0.00 per μm, at 5.22 eV.", "Up to 12 eV, the mean ε₂, smoothed by 0.1 eV, has a peak of 3.1 at 9.1 eV.", "A weaker band lies below the main absorption, and the onset at 1 per μm may be either's.", "The remaining notes are on the crystal's structure and ground state.", "The crystal lies 20 meV per atom above another structure of this formula, one from our own calculations in space group P4_2nm.", "The magnetic order is undecided, since the lowest states are too close to rank with confidence.", "The gap depends on the order: in r²SCAN+U and on the same k-points, another state, with a net moment of 3.0 μB per formula unit, has a gap that is 0.09 eV narrower."]}, "run_times": {"this_property": ["HSE06 single point with band energies (36 atoms, 16 k-points, bands at 5 k-points, spin-polarised): 1.9 min on 16 vCPUs (Intel Xeon).", "PBEsol+U single point (36 atoms, 12 k-points, spin-polarised): 41 s on 4 vCPUs (Intel Xeon).", "HSE06 single point (36 atoms, 16 k-points, spin-polarised): 65 s on 16 vCPUs (Intel Xeon).", "r²SCAN+U single point with independent-particle optics (36 atoms, 160 k-points, 252 bands, k·p interpolation between the k-points, spin-polarised): 89 s on 16 vCPUs (AMD EPYC).", "r²SCAN+U single point with independent-particle optics (36 atoms, 160 k-points, 1 k-point for the optics, 82 empty bands, spin-polarised): 2.2 min on 16 vCPUs (Intel Xeon).", "Together these used 1.8 vCPU-hours."]}}